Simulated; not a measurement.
{"reaction": "Ru(MeCp)(dmpd) + H2 → Ru(MeCp)H + Hdmpd", "what": "Exchange of dmpd in (2,4-dimethylpentadienyl)(methylcyclopentadienyl)ruthenium with H2, in the gas", "ligands": {"MeCp": "methylcyclopentadienyl", "dmpd": "2,4-dimethylpentadienyl"}, "about": "Each species is calculated as one uncharged molecule in vacuum, in its lowest form found, whatever its form in a real solid, liquid or vapour. Molecules are chosen to fill series, and some have never been made.", "series": ["Exchange of dmpd in Ru(dmpd)Z with H2, in the gas"], "method": {"program": "The DFT code, in Gaussian basis sets, with all electrons and scalar relativity (X2C).", "structures": "Shapes, conformers and spins were searched with the learned potential OrbMol-v2. The lowest few of each spin were then relaxed in PBE0-D3(BJ), which also gave the harmonic vibrations. That used x2c-TZVPPall on C and H, and the energies' basis on other atoms.", "energies": "Single points on those structures, each with a search for lower electronic states, in x2c-TZVPPall (quadruple zeta from K on) with added diffuse functions, and with no counterpoise correction. Open shells are unrestricted, and so is a singlet where that lowers it. Each species has the spin that is lowest in ωB97M-V, which is the main method. ωB97M(2) is a double hybrid. Its second-order term can fail badly for a partly filled d shell, above all in the first row.", "CCSD(T)": "On restricted Hartree–Fock orbitals, in x2c-TZVPPall, plus MP2's change on going to x2c-QZVPPall with added diffuse functions. Hf to Hg instead have cc-pwCVTZ-PP and cc-pwCVQZ-PP, with core potentials. The valence is correlated, with any shells just under it, and the rest is frozen. It isn't extrapolated to a complete basis.", "thermal_terms": "An ideal gas at 1 bar, of rigid rotors with PBE0-D3(BJ)'s unscaled harmonic vibrations. The entropy of modes under about 100 cm⁻¹ is damped by Grimme's formula. Only one conformer counts, so entropies and free energies of floppy molecules are rough. All the methods share these terms, and the spin–orbit shift.", "charges_and_bond_orders": "Intrinsic charges and spin populations come from the DFT code's own form of intrinsic atomic orbitals, and bond orders are Wiberg–Mayer indices in similar orbitals.", "spin_orbit_coupling": "Its shift is that of self-consistent two-component PBE0, in a triple-zeta basis with spin–orbit core potentials on heavy atoms. A light degenerate radical has its first-order lowering instead, and a free F, Cl or Br atom has its hydride's shift plus that lowering (an atom's from the DFT code's built-in PBE atom)."}, "check_against_measurements": "This reaction counts as unchecked, as the check had too few cases like it. On 30 measured exchange enthalpies (nearly all the mean, per ligand, of replacing all of a centre's halides, methyls or hydrides with HF or water), ωB97M-V is off by a mean of 5 kJ/mol (11%), and passes the marks that were set beforehand.", "check_of_the_search": "Of 139 random reactions that were searched again, with 2.5 times the effort and other random starts, 0 of 263 species and 2 of 32 saddles came out over 4 kJ/mol lower. The largest fall in a barrier was 41 kJ/mol (13%). The reaction enthalpies moved by a mean of 0.1 kJ/mol (0.04%). That leaves out 1 whose repeat hadn't ended.", "doubts": ["Some of these results are doubtful; see the notes after them."], "products_less_reactants": {"enthalpy_at_298_K_kJ_per_mol": {"ωB97M-V": 266.8, "PBE0-D3(BJ)": 272.2, "r²SCAN-D4": 278.9, "ωB97M(2)": 307.8, "CCSD(T)": 293.3}, "agreement": "The 5 values agree on its sign. They span 41 kJ/mol, or 15% of ωB97M-V's.", "its_parts_kJ_per_mol": {"ωB97M-V electronic energy": 260.3, "spin–orbit shift": -0.6, "PBE0-D3(BJ) zero-point energy": 9.7, "heating to 298 K": -2.6}, "PBE0-D3(BJ)_entropy_at_298_K_J_per_mol_K": 110, "ωB97M-V_Gibbs_energy_at_1_bar_kJ_per_mol": {"298 K": 234, "500 K": 212, "700 K": 192}, "D3(BJ)_dispersion's_part_of_PBE0's_value_kJ_per_mol": 26.4}, "barrier": {"path": "One step, in the reactant's spin, in which one molecule of the co-reactant binds to the centre, and passes a hydrogen to the leaving ligand's donor atom. No other mechanism was searched, and one may be faster. Oxidative addition followed by reductive elimination, a common path on a centre with d electrons to spare, wasn't searched.", "search": "It's the lowest found in 24 tries with the learned potential OrbMol-v2, refined in PBE0-D3(BJ). It was followed downhill to both sides in PBE0-D3(BJ) too.", "check_against_measurements": "This kind of step is unchecked, as the check had no such case. A check on 9 measured activation energies (of β-hydride elimination from alkyls of B, Al and Ga, and of the decay of SiH4, Si2H6 and GeH4) missed its marks, as only 5 gave a saddle in PBE0. With ωB97M-V added for such saddles, 9 of the same cases give one, and ωB97M-V is off by a mean of 10 kJ/mol (6.3%), and most on Si2H6, whose saddle lies under its products. Its changes between like molecules are 83% off, and too few are clear for a verdict.", "notes": ["In enthalpy the saddle lies below the separate products, so parting those takes more than this barrier."], "from_the_separate_reactants_to_the_saddle_without_tunnelling": {"enthalpy_at_298_K_kJ_per_mol": {"ωB97M-V": 190.2, "PBE0-D3(BJ)": 168.7, "r²SCAN-D4": 162.3, "ωB97M(2)": 197.5, "CCSD(T)": 198.9}, "agreement": "The 5 values agree on its sign. They span 37 kJ/mol, or 19% of ωB97M-V's.", "its_parts_kJ_per_mol": {"ωB97M-V electronic energy": 192.7, "spin–orbit shift": -0.3, "PBE0-D3(BJ) zero-point energy": 3.9, "heating to 298 K": -6.1}, "PBE0-D3(BJ)_entropy_at_298_K_J_per_mol_K": -116, "ωB97M-V_Gibbs_energy_at_1_bar_kJ_per_mol": {"298 K": 225, "500 K": 250, "700 K": 276}, "D3(BJ)_dispersion's_part_of_PBE0's_value_kJ_per_mol": -5.7}, "saddle_in_PBE0-D3(BJ)": {"imaginary_wavenumber_cm⁻¹": 1627, "breaking": [{"bond": "H–H", "length_Å": 1.029, "order": 0.4}, {"bond": "Ru–C", "length_Å": 3.43, "order": 0.11}], "forming": [{"bond": "C–H", "length_Å": 1.458, "order": 0.36}, {"bond": "Ru–H", "length_Å": 1.712, "order": 0.39}], "moving_hydrogen's_intrinsic_charge_e": 0.19, "centre's_intrinsic_charge_e": 0.55, "atoms_Å": "Ru 0.000 0.000 0.000; C -0.733 -1.874 0.786; C -1.540 -1.499 -0.328; C -3.010 -1.260 -0.305; C -0.705 -1.472 -1.485; C 0.618 -1.796 -1.087; C 0.609 -2.043 0.310; H -1.082 -2.036 1.794; H -3.308 -0.556 -1.082; H -3.553 -2.194 -0.476; H -3.325 -0.859 0.659; H -1.032 -1.237 -2.486; H 1.484 -1.840 -1.729; H 1.467 -2.315 0.905; C 0.360 2.975 1.669; C -0.885 2.602 1.161; C -2.079 2.690 2.052; C -1.086 1.979 -0.097; C -0.157 1.773 -1.186; C -0.722 1.715 -2.576; C 1.217 1.551 -0.981; H 0.400 3.373 2.675; H 1.135 3.317 0.994; H -2.819 1.926 1.813; H -2.547 3.671 1.923; H -1.795 2.603 3.101; H -2.129 1.869 -0.377; H -0.101 1.101 -3.229; H -1.739 1.318 -2.584; H -0.756 2.724 -2.999; H 1.799 1.285 -1.857; H 1.788 2.007 -0.191; H 0.649 0.518 1.497; H 0.623 1.543 1.588"}}, "rates": {"method": "Transition-state theory for this one path, with no tunnelling or recrossing, for a free precursor molecule in 100 Pa of the co-reactant. It's capped where the step or its reverse would outrun the collisions of hard spheres 5 Å across. Oxidative addition followed by reductive elimination, a common path on a centre with d electrons to spare, wasn't searched. It's the forward rate alone, in the high-pressure limit, so a small molecule at a reactor's pressure can be far slower, and a surface far faster. The rates aren't checked against measurements, and an error of 10 kJ/mol changes one 8-fold at 300 °C. The methods share their entropies, whose error can be tenfold too, and isn't in the spread.", "200 °C": {"log10_of_the_rate_per_s": {"ωB97M-V": -17.2, "PBE0-D3(BJ)": -17.6, "r²SCAN-D4": -18.4, "ωB97M(2)": -21.6, "CCSD(T)": -20.0}, "spread_across_methods_in_powers_of_ten": 4.3, "in_ωB97M-V": {"set_by": "the saddle", "ΔH_kJ_per_mol": 188, "log10_of_the_prefactor_of_exp(−ΔH/RT)_per_s": 3.5}}, "300 °C": {"log10_of_the_rate_per_s": {"ωB97M-V": -13.6, "PBE0-D3(BJ)": -12.5, "r²SCAN-D4": -13.1, "ωB97M(2)": -15.7, "CCSD(T)": -14.4}, "spread_across_methods_in_powers_of_ten": 3.2, "in_ωB97M-V": {"set_by": "the saddle", "ΔH_kJ_per_mol": 188, "log10_of_the_prefactor_of_exp(−ΔH/RT)_per_s": 3.5}}, "400 °C": {"log10_of_the_rate_per_s": {"ωB97M-V": -11.0, "PBE0-D3(BJ)": -9.3, "r²SCAN-D4": -9.4, "ωB97M(2)": -11.7, "CCSD(T)": -11.7}, "spread_across_methods_in_powers_of_ten": 2.3, "in_ωB97M-V": {"set_by": "the saddle", "ΔH_kJ_per_mol": 187, "log10_of_the_prefactor_of_exp(−ΔH/RT)_per_s": 3.5}}}, "species": [{"species": "Ru(MeCp)(dmpd)", "name": "(2,4-dimethylpentadienyl)(methylcyclopentadienyl)ruthenium", "formula": "C13H18Ru", "spin": "singlet", "spins_tried": ["singlet", "triplet", "quintet"], "starts_relaxed": {"by the learned potential": 46, "by DFT, until clearly higher": 8}, "in_PBE0-D3(BJ)": {"bonds_to_the_centre": [{"ligand": "MeCp", "count": 1, "binds": "by 5 of its 5 possible donor atoms", "distances_Å": {"Ru–C": [2.165, 2.178, 2.202, 2.228, 2.233]}, "sum_of_those_bonds'_orders": 1.51, "ligand's_intrinsic_charge_e": -0.29}, {"ligand": "dmpd", "count": 1, "binds": "by 5 of its 5 possible donor atoms", "distances_Å": {"Ru–C": [2.147, 2.148, 2.153, 2.153, 2.172]}, "sum_of_those_bonds'_orders": 2.09, "ligand's_intrinsic_charge_e": -0.37}], "angles_degrees": {"MeCp–Ru–dmpd": [174]}, "centre's_charge_e": {"intrinsic": 0.66, "Bader": 0.68}, "dipole_moment_D": 1.22, "highest_filled_level_eV": -5.68, "orbital_gap_eV": 5.47, "zero_point_energy_kJ_per_mol": 718.9, "entropy_at_298_K_J_per_mol_K": 494, "strongest_harmonic_infrared_bands_[cm⁻¹,km/mol]": [[824, 33], [3039, 71], [3047, 33], [3107, 35], [3131, 86]], "atoms_Å": "Ru 0.000 0.000 0.000; C -1.051 -1.895 -0.540; C 0.285 -1.929 -1.022; C 0.705 -2.120 -2.438; C 1.154 -1.828 0.109; C 0.338 -1.732 1.277; C -1.021 -1.776 0.874; H -1.938 -1.945 -1.155; H 1.666 -1.642 -2.629; H 0.806 -3.183 -2.669; H -0.027 -1.699 -3.128; H 2.231 -1.866 0.081; H 0.696 -1.647 2.292; H -1.879 -1.722 1.526; C 0.966 1.517 1.184; C -0.441 1.739 1.180; C -1.222 1.721 2.461; C -1.164 1.834 -0.042; C -0.654 1.547 -1.339; C -1.640 1.351 -2.455; C 0.733 1.304 -1.548; H 1.380 1.228 2.146; H 1.638 2.131 0.603; H -2.249 1.382 2.312; H -1.254 2.724 2.897; H -0.744 1.066 3.190; H -2.244 1.900 0.044; H -1.278 0.597 -3.155; H -2.620 1.042 -2.088; H -1.764 2.282 -3.016; H 0.979 0.866 -2.512; H 1.489 1.987 -1.190"}}, {"species": "H2", "name": "hydrogen", "formula": "H2", "smiles": "[H][H]", "spin": "singlet"}, {"species": "Ru(MeCp)H", "name": "hydrido(methylcyclopentadienyl)ruthenium", "formula": "C6H8Ru", "spin": "singlet", "spins_tried": ["singlet", "triplet", "quintet"], "starts_relaxed": {"by the learned potential": 38, "by DFT, until clearly higher": 5}, "in_PBE0-D3(BJ)": {"bonds_to_the_centre": [{"ligand": "MeCp", "count": 1, "binds": "by 5 of its 5 possible donor atoms", "distances_Å": {"Ru–C": [2.064, 2.072, 2.103, 2.143, 2.217]}, "sum_of_those_bonds'_orders": 2.42, "ligand's_intrinsic_charge_e": -0.11}, {"ligand": "H", "count": 1, "distances_Å": {"Ru–H": 1.661}, "bond_order": 0.72, "relaxed_force_constant_N_per_m": 190, "ligand's_intrinsic_charge_e": -0.33}], "angles_degrees": {"H–Ru–MeCp": [133]}, "centre's_charge_e": {"intrinsic": 0.44, "Bader": 0.53}, "dipole_moment_D": 2.32, "highest_filled_level_eV": -5.6, "orbital_gap_eV": 4.01, "zero_point_energy_kJ_per_mol": 310.0, "entropy_at_298_K_J_per_mol_K": 357, "strongest_harmonic_infrared_bands_[cm⁻¹,km/mol]": [[119, 48], [656, 26], [821, 42], [1046, 40], [1858, 450]], "atoms_Å": "Ru 0.000 0.000 0.000; C -1.305 -1.200 -1.057; C -0.154 -0.932 -1.879; C -0.171 -0.229 -3.189; C 0.985 -1.535 -1.260; C 0.569 -2.066 -0.022; C -0.852 -1.885 0.114; H -2.321 -0.919 -1.288; H 0.776 0.281 -3.376; H -0.973 0.509 -3.227; H -0.332 -0.941 -4.004; H 1.995 -1.509 -1.639; H 1.209 -2.529 0.715; H -1.461 -2.229 0.935; H -1.101 1.009 0.728"}}, {"species": "Hdmpd", "name": "2,4-dimethyl-1,3-pentadiene", "formula": "C7H12", "smiles": "C=C(C)C=C(C)C", "spin": "singlet"}], "notes_on_the_results": {"doubts": ["ωB97M-V's reaction energy is 27 kJ/mol below CCSD(T)'s 287 (both electronic), so the main value is unsure."]}, "run_times": ["search over shapes, conformers and spins, with the learned potential OrbMol-v2, 4 runs (2 to 32 atoms): 10 to 265 s each on 4 vCPUs (AMD EPYC).", "PBE0-D3(BJ) relaxations and vibrations, in the DFT code (32 atoms): 1,145 s on 16 vCPUs (AMD EPYC).", "single points in four functionals, with PBE0's charges and bond orders, in the DFT code, 2 runs (32 to 34 atoms): 287 to 668 s each on 16 vCPUs (AMD EPYC).", "PBE0-D3(BJ) relaxations and vibrations, in the DFT code (2 atoms): 3 s on 4 vCPUs (AMD EPYC).", "single points in four functionals, with PBE0's charges and bond orders, in the DFT code (2 atoms): 10 s on 4 vCPUs (AMD EPYC).", "PBE0-D3(BJ) relaxations and vibrations, in the DFT code, 2 runs (15 to 19 atoms): 32 to 464 s each on 8 vCPUs (AMD EPYC).", "single points in four functionals, with PBE0's charges and bond orders, in the DFT code, 2 runs (15 to 19 atoms): 45 to 512 s each on 8 vCPUs (AMD EPYC).", "PBE0 single points without and with spin–orbit coupling, in the DFT code, 2 runs (32 to 34 atoms): 49 to 63 s each on 16 vCPUs (AMD EPYC).", "CCSD(T) in a triple-zeta basis, and MP2 in a quadruple-zeta one, in the DFT code, 2 runs (32 to 34 atoms): 120 to 143 s each on one H200.", "PBE0 single points without and with spin–orbit coupling, in the DFT code, 3 runs (2 to 19 atoms): 3 to 46 s each on 4 vCPUs (AMD EPYC).", "CCSD(T) in a triple-zeta basis, and MP2 in a quadruple-zeta one, in the DFT code (2 atoms): 3 s on 4 vCPUs (AMD EPYC).", "CCSD(T) in a triple-zeta basis, and MP2 in a quadruple-zeta one, in the DFT code, 2 runs (15 to 19 atoms): 115 to 204 s each on 16 vCPUs (AMD EPYC).", "search for the saddle point, with the learned potential OrbMol-v2 (34 atoms): 1,864 s on 4 vCPUs (AMD EPYC).", "PBE0-D3(BJ) saddle search and vibrations, in the DFT code (34 atoms): 1,160 s on 16 vCPUs (AMD EPYC)."]}